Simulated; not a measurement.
{"step": "NH3* + F* → NH2* + HF*", "face": "PtSi(011)", "about": "Part of a network of reactions for the thermal atomic layer deposition of PtSi on itself. The slab was cut from the crystal at rev-vdW-DF2's lattice (a = 5.657, b = 3.626, c = 5.967 Å), and is 8.2 Å thick, with its lowest 50% of atoms held and Si outermost. In rev-vdW-DF2 it had the lowest surface energy of 37 endings of 9 low-index faces that aren't polar, each in its smallest cell, at chemical potentials midway between those of the film's equilibria with its two neighbouring solids. In rev-vdW-DF2's tests of this slab with Cl, CO and an adatom, a finer k-mesh than the energies' moved an energy of adsorption by up to 0.02 eV (1.4%), and more held layers by 0.11 eV (9.7%), where the percentages are of those energies' mean size.", "method": "Plane-wave PAW DFT in our DFT code. rev-vdW-DF2 made the structures and vibrations, from starts that learned potentials proposed, and r²SCAN+rVV10, optB88-vdW and RPBE are single points on those structures. optB88-vdW is close kin to rev-vdW-DF2, so their agreement shows little, and RPBE has no dispersion, so it binds large fragments too weakly. A star marks what is adsorbed. Each fragment is alone in its cell on a clean face, where a film that grows is crowded and rough. Energies are electronic, with no zero-point energy unless they say so. The slab is Pt48Si48, with its lowest 48 atoms held, in a cell of 1.58 nm² by 25 Å, with a dipole correction. Its k-mesh is 2×2 shifted for structures and 2×2 shifted for energies, which are extrapolated from a Gaussian smearing of 0.2 eV. Each energy had a search for lower electronic states. rev-vdW-DF2's also tested for a magnet, and the other methods have spin only where it found one. Wavenumbers are with the slab held still, so by the reduced mass the stretch of a bond to one of its atoms is too low, by up to about half where that atom is much the lighter. Reactants and products are each at their lowest found, and apart, from runs that aren't among those timed here. Atoms count as bonded within 1.22 times the sum of their covalent radii plus 0.1 Å, and hollows of different stacking aren't told apart.", "search": "The learned potential PET-MAD began 18 scans and 40 guesses with the bonds half made, and refined the lowest, which it also tried at 24 other places. Another learned potential climbed from 32 copies of the lowest tops. DFT tried 2 of the lowest paths, and a lower one may exist. Moves between sites and conformers are taken to be faster than the step. One calculator jumped between all these structures, which is the likely cause of any warning on its trajectory's energy.", "known_errors": ["Against 15 barriers of small molecules on Ru, Rh, Ir and NiAl, derived from measurements (three are those of functionals that match molecular beams, one of them RPBE), the mean absolute error was 0.41 eV (46% of the mean size) in rev-vdW-DF2, 0.50 (55%) in r²SCAN+rVV10, 0.35 (39%) in optB88-vdW and 0.16 (18%) in RPBE. On average rev-vdW-DF2 put the 7 from the gas 0.56 eV (77%) too low, the 5 splittings on the surface 0.29 eV (31%) too low and the 3 recombinations 0.28 eV (22%) too high. In rev-vdW-DF2, 29 differences between them of over 0.2 eV (0.87 on average) were 58% off, and 86% had the right sign. So rev-vdW-DF2 missed our pass mark (0.2 eV and 25%, with differences under 50% off and 85% right in sign). RPBE met it. Trends between faces are barely tested. No measured case had a halogen, a precursor or a large ligand, or was on Mo or a silicide.", "A random 162 steps were searched again on PET-MAD alone, about three times as hard and from another seed. In rev-vdW-DF2 its top was over 0.1 eV lower (about 14% of a typical barrier) in 24, and that much higher in 11. Only 10 of the lower ones were converged saddles that lead to the products, and those were at most 0.5 eV lower.", "As a test of the program alone, VASP made r²SCAN+rVV10 single points on the same structures for 1099 steps of smaller fragments without spin. Its barriers differed from our DFT code's by a mean 0.004 eV (0.6% of their mean size), and by at most 0.03."], "outcome": "The top is a saddle that was converged on DFT's forces, with a negative curvature along its mode. DFT relaxations from its two sides gave the structures before and after it. Those could stop at 0.05 eV/Å, so either may be a shelf and no true minimum. The saddle's mode hardly changes the reacting N–H or H–F distance, so it's mainly another motion, such as a turn, a slide or an approach to the slab.", "top_above_the_reactants_eV": {"rev-vdW-DF2": 1.45, "r²SCAN+rVV10": 1.68, "optB88-vdW": 1.42, "RPBE": 1.39, "range": "0.29 eV, 20% of their mean size (0.26 eV without RPBE)"}, "reaction_energy_eV": {"rev-vdW-DF2": 1.61, "r²SCAN+rVV10": 1.84, "optB88-vdW": 1.57, "RPBE": 1.52, "range": "0.32 eV, 20% of their mean size (0.27 eV without RPBE)", "signs": "agree"}, "rates": {"about": "By transition-state theory, at kT/h over the highest in free energy of the top and the two sides, with no tunnelling, diffusion or count of equivalent paths. Where two fragments meet, a constant is per site, and is to be multiplied by both coverages. The adsorbate's atoms vibrate harmonically on a rigid slab, with imaginary modes and those under 50 cm⁻¹ raised to that, which understates the entropy of what is loosely bound.", "°C": [200, 300, 400], "forward": {"rev-vdW-DF2_zero_point_change_to_the_top_eV": -0.09, "rev-vdW-DF2_prefactor_over_the_top_at_300_°C_per_s": "4.4e+12", "log10_rate_constant_per_s": {"rev-vdW-DF2": [-1.9, 0.7, 2.5], "r²SCAN+rVV10": [-4.4, -1.4, 0.7], "optB88-vdW": [-1.6, 0.9, 2.7], "RPBE": [-1.3, 1.2, 2.9], "range": [3.1, 2.6, 2.2], "range_without_RPBE": [2.8, 2.3, 2.0]}}, "backward": {"rev-vdW-DF2_zero_point_change_to_the_top_eV": 0.07, "rev-vdW-DF2_prefactor_over_the_top_at_300_°C_per_s": "9.8e+10", "log10_rate_constant_per_s": {"rev-vdW-DF2": [12.1, 11.8, 11.6], "r²SCAN+rVV10": [12.1, 11.8, 11.6], "optB88-vdW": [12.0, 11.8, 11.5], "RPBE": [11.7, 11.5, 11.3], "range": [0.4, 0.3, 0.3], "range_without_RPBE": [0.1, 0.0, 0.1]}}}, "in_rev-vdW-DF2": {"apart": {"NH3*": "N to 1 Si", "F*": "F to 1 Si", "HF*": "no bond to the slab", "NH2*": "N to 1 Si"}, "along_the_path": {"before": {"eV_against_the_top_on_the_structures_mesh": -1.54, "parting_N1–H2_Å": 1.03, "forming_H2–F5_Å": 2.55, "bonded": "N to 1 Si; F to 1 Si"}, "top": {"eV_against_the_top_on_the_structures_mesh": 0.0, "parting_N1–H2_Å": 1.64, "forming_H2–F5_Å": 0.98, "bonded": "N to 1 Si"}, "after": {"eV_against_the_top_on_the_structures_mesh": -0.02, "parting_N1–H2_Å": 1.65, "forming_H2–F5_Å": 0.98, "bonded": "N to 1 Si"}}, "at_the_top": {"bonds_to_the_slab_Å": {"N1–Si(s)": [1.77]}, "own_bonds_Å": {"N1–H3": 1.02, "N1–H4": 1.02, "H2–F5": 0.98}, "bader_charge_e": -0.78, "bader_charges_e": {"N1": -1.45, "H2": 0.67, "H3": 0.39, "H4": 0.39, "F5": -0.76}, "work_function_eV": {"clean": 5.07, "with_it": 4.99}, "largest_move_of_a_slab_atom_Å": 0.09, "wavenumbers_cm-1": "33i 64 106 121 274 306 565 684 813 987 1005 1509 2867 3368 3452", "structure_Å": "N1 0.00 0.00 1.66; H2 -0.35 -1.55 2.05; H3 0.97 0.16 1.94; H4 -0.61 0.57 2.25; F5 -0.61 -2.49 2.21; Si(s) -0.28 0.26 -0.08"}}, "notes": ["In rev-vdW-DF2, r²SCAN+rVV10, optB88-vdW, RPBE the top lies below the reactants or the products, so the barrier is only the rise to the higher of those."], "run_times": ["a search for a fragment's poses with the learned potential PET-MAD (100 atoms): 108 s on 16 vCPUs (AMD EPYC).", "a search for a step's saddles with the learned potential PET-MAD (101 atoms): 1,308 s on 16 vCPUs (Intel Xeon).", "rev-vdW-DF2 search for a saddle and its ends in our DFT code, with the learned potential PET-MAD choosing the steps, 2 runs (101 atoms): 311 to 1,743 s each on 16 vCPUs (Intel Xeon).", "rev-vdW-DF2 relaxation of a slab in our DFT code (96 atoms): 43 s on 16 vCPUs (AMD EPYC).", "rev-vdW-DF2 single point on a slab in our DFT code, with a search for lower electronic states, 3 runs (96 to 101 atoms): 25 to 388 s each on 16 vCPUs (AMD EPYC).", "r²SCAN+rVV10 single point on a slab in our DFT code, with a search for lower electronic states, 2 runs (96 to 101 atoms): 137 to 363 s each on 16 vCPUs (AMD EPYC, Intel Xeon).", "optB88-vdW single point on a slab in our DFT code, with a search for lower electronic states, 2 runs (96 to 101 atoms): 42 to 68 s each on 16 vCPUs (AMD EPYC, Intel Xeon).", "RPBE single point on a slab in our DFT code, with a search for lower electronic states, 2 runs (96 to 101 atoms): 25 to 87 s each on 16 vCPUs (AMD EPYC, Intel Xeon).", "searches for saddles and their ends with a learned potential, and not DFT (101 atoms): 23 s on one shared H100.", "rev-vdW-DF2 force constants of an adsorbate by finite differences in our DFT code (101 atoms): 562 s on 16 vCPUs (AMD EPYC)."]}